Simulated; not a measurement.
{"formula": "CaMgCo2Ge2", "space_group": "P-3m1", "property": "magnetic ground state among collinear orders", "method": {"name": "r²SCAN", "program": "dft", "known_error": "On metals of V to Ni other than oxides and halides in our tests, it told rightly whether a magnet has a net moment or is an antiferromagnet in 82 of 96, made strong magnets' net moments 14% too large on average, and gave moments to 13 of 22 that have no magnetic order. Its competing phases and elements may have used any of our builds. Put on one zero, their energies agreed within 0.13 meV per atom in nine of ten, but about one magnetic run in fifty ended in another state."}, "notes": ["The moments are spins alone, and a site's is that within a sphere whose radius is about 0.4 of its atom's shortest bond.", "r²SCAN puts the magnetic metals Cr, Fe and Co too low in energy beside many of their compounds, so one that has been made can seem unstable, most of all where that element is among its competing phases.", "Plain r²SCAN's moments in the antiferromagnetic metals that we tested were about right where the measured ones are large, but 1 to 2 μB too high where those are about 2 μB or less. Plain r²SCAN also gives moments, small or large, to many metals that have no magnetic order."], "caution": "Some of these results are doubtful; see the notes after them.", "values": {"magnetic_order": "antiferromagnetic", "kind_of_order_is_decided_in_this_method": true, "net_moment_μB_per_formula_unit": 0.0, "site_moments_μB": {"Co": [1.25, -1.25]}, "list_of_orders": [{"order": "the ground state's order (spins opposed in 1/3 of the Co–Co pairs at 3.04 Å, all at 5.12 Å and 2/3 at 5.57 Å)", "energy_meV_per_magnetic_atom": -9.9}, {"order": "spins opposed in 1/3 of the Co–Co pairs at 3.04 Å, all at 5.12 Å and 1/3 at 5.57 Å", "energy_meV_per_magnetic_atom": -7.9}, {"order": "spins opposed in 2/3 of the Co–Co pairs at 3.04 Å, none at 5.12 Å and 1/3 at 5.57 Å", "energy_meV_per_magnetic_atom": -2.8}, {"order": "spins opposed in 2/3 of the Co–Co pairs at 3.04 Å, none at 5.12 Å and 2/3 at 5.57 Å", "energy_meV_per_magnetic_atom": -0.8}, {"order": "parallel spins (0.9 μB on Co)", "energy_meV_per_magnetic_atom": 0}, {"order": "spins opposed in all of the Co–Co pairs at 3.04 Å, all at 5.12 Å and all at 5.57 Å (0.9 μB on Co)", "energy_meV_per_magnetic_atom": 47}]}, "structure": {"cell": {"a": 4.138, "c": 6.939}, "sites": [["Ca", "1a", 0, 0, 0], ["Mg", "1b", 0, 0, 0.5], ["Co", "2d", "1/3", "2/3", 0.361], ["Ge", "2d", "1/3", "2/3", 0.7133]], "relaxed_in": "r²SCAN", "starting_structure": "a calculated one from the Alexandria database"}, "ground_state": {"method": "r²SCAN", "program": "dft", "energy_above_hull_meV_per_atom": 81}, "notes_on_the_results": {"notes": ["By their coarse meshes of k-points, the list's energies can be several meV off.", "Spins are opposed in 1/3 of the Co–Co pairs at 3.07 Å and in 2/3 at 4.14 Å. The spins form alternating (011) layers, 3.2 Å apart.", "This is the lowest state found from 11 collinear starts. The list's distances and energies, per Co, are from rougher runs with fewer k-points, on the structure relaxed from parallel spins. With the two compared states relaxed and with the full k-points, this state lies 14.5 meV per Co below parallel spins. The list leaves out further states, from +0.6 up.", "In its magnetic order, a distortion strains the crystal by up to 0.7% and shifts atoms by up to 0.02 Å, which is averaged out in the structure that is given."]}}